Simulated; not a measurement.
{"step": "Si2H6* + F* → SiH3SiH2* + HF*", "face": "CsCl-type RuSi(110)", "about": "Part of a network of reactions for the thermal atomic layer deposition of RuSi on itself. The slab was cut from the crystal at rev-vdW-DF2's lattice (a = 2.931 Å), and is 6.3 Å thick, with its lowest 50% of atoms held and Ru and Si outermost. In rev-vdW-DF2 it had the lowest surface energy of 8 endings of 5 low-index faces that aren't polar, each in its smallest cell, at chemical potentials midway between those of the film's equilibria with its two neighbouring solids. In rev-vdW-DF2's tests of this slab with Cl, CO and an adatom, a finer k-mesh than the energies' moved an energy of adsorption by up to 0.03 eV (1.5%), a wider cell (where the site was the same) by 0.02 eV (1.1%), and more held layers by 0.04 eV (2.2%), where the percentages are of those energies' mean size. The film is taken to be this form of the crystal, though it may grow in another, or be amorphous.", "method": "Plane-wave PAW DFT in our DFT code. rev-vdW-DF2 made the structures and vibrations, from starts that learned potentials proposed, and r²SCAN+rVV10, optB88-vdW and RPBE are single points on those structures. optB88-vdW is close kin to rev-vdW-DF2, so their agreement shows little, and RPBE has no dispersion, so it binds large fragments too weakly. A star marks what is adsorbed. Each fragment is alone in its cell on a clean face, where a film that grows is crowded and rough. Energies are electronic, with no zero-point energy unless they say so. The slab is Ru32Si32, with its lowest 32 atoms held, in a cell of 0.97 nm² by 22.5 Å, with a dipole correction. Its k-mesh is 2×2 shifted for structures and 3×3 for energies, which are extrapolated from a Gaussian smearing of 0.2 eV. Each energy had a search for lower electronic states. rev-vdW-DF2's also tested for a magnet, and the other methods have spin only where it found one. Wavenumbers are with the slab held still, so by the reduced mass the stretch of a bond to one of its atoms is too low, by up to about half where that atom is much the lighter. Reactants and products are each at their lowest found, and apart, from runs that aren't among those timed here. For a metal complex that any cycle doses, a whole silane, H2, O2, O3 and N2O, that is only among the forms in which it lands from the gas. Atoms count as bonded within 1.22 times the sum of their covalent radii plus 0.1 Å, and hollows of different stacking aren't told apart.", "search": "The learned potential PET-MAD began 18 scans and 40 guesses with the bonds half made, and refined the lowest, which it also tried at 24 other places. Another learned potential climbed from 32 copies of the lowest tops. DFT tried 1 of the lowest paths, and a lower one may exist. Moves between sites and conformers are taken to be faster than the step. One calculator jumped between all these structures, which is the likely cause of any warning on its trajectory's energy.", "known_errors": ["Against 15 barriers of small molecules on Ru, Rh, Ir and NiAl, derived from measurements (three are those of functionals that match molecular beams, one of them RPBE), the mean absolute error was 0.41 eV (46% of the mean size) in rev-vdW-DF2, 0.50 (55%) in r²SCAN+rVV10, 0.35 (39%) in optB88-vdW and 0.16 (18%) in RPBE. On average rev-vdW-DF2 put the 7 from the gas 0.56 eV (77%) too low, the 5 splittings on the surface 0.29 eV (31%) too low and the 3 recombinations 0.28 eV (22%) too high. In rev-vdW-DF2, 29 differences between them of over 0.2 eV (0.87 on average) were 58% off, and 86% had the right sign. So rev-vdW-DF2 missed our pass mark (0.2 eV and 25%, with differences under 50% off and 85% right in sign). RPBE met it. Trends between faces are barely tested. No measured case had a halogen, a precursor or a large ligand, or was on Mo or a silicide.", "A random 162 steps were searched again on PET-MAD alone, about three times as hard and from another seed. In rev-vdW-DF2 its top was over 0.1 eV lower (about 14% of a typical barrier) in 24, and that much higher in 11. Only 10 of the lower ones were converged saddles that lead to the products, and those were at most 0.5 eV lower.", "As a test of the program alone, VASP made r²SCAN+rVV10 single points on the same structures for 1099 steps of smaller fragments without spin. Its barriers differed from our DFT code's by a mean 0.004 eV (0.6% of their mean size), and by at most 0.03."], "outcome": "The top is a saddle that was converged on DFT's forces, with a negative curvature along its mode. DFT relaxations from its two sides gave the structures before and after it. Those could stop at 0.05 eV/Å, so either may be a shelf and no true minimum.", "top_above_the_reactants_eV": {"rev-vdW-DF2": 1.36, "r²SCAN+rVV10": 1.5, "optB88-vdW": 1.5, "RPBE": 1.48, "range": "0.14 eV, 10% of their mean size (0.14 eV without RPBE)"}, "rates": {"about": "By transition-state theory, at kT/h over the highest in free energy of the top and the two sides, with no tunnelling, diffusion or count of equivalent paths. Where two fragments meet, a constant is per site, and is to be multiplied by both coverages. The adsorbate's atoms vibrate harmonically on a rigid slab, with imaginary modes and those under 50 cm⁻¹ raised to that, which understates the entropy of what is loosely bound.", "°C": [200, 300, 400], "forward": {"rev-vdW-DF2_zero_point_change_to_the_top_eV": -0.1, "rev-vdW-DF2_prefactor_over_the_top_at_300_°C_per_s": "9.9e+12", "log10_rate_constant_per_s": {"rev-vdW-DF2": [-0.5, 1.9, 3.6], "r²SCAN+rVV10": [-2.0, 0.7, 2.6], "optB88-vdW": [-2.0, 0.7, 2.6], "RPBE": [-1.8, 0.9, 2.7], "range": [1.5, 1.2, 1.0], "range_without_RPBE": [1.5, 1.2, 1.0]}}, "backward": {"rev-vdW-DF2_zero_point_change_to_the_top_eV": -0.11, "rev-vdW-DF2_prefactor_over_the_top_at_300_°C_per_s": "1.2e+11", "log10_rate_constant_per_s": {"rev-vdW-DF2": [8.1, 8.6, 8.9], "r²SCAN+rVV10": [8.0, 8.5, 8.8], "optB88-vdW": [7.9, 8.4, 8.8], "RPBE": [5.1, 6.1, 6.8], "range": [3.0, 2.5, 2.1], "range_without_RPBE": [0.2, 0.2, 0.1]}}}, "in_rev-vdW-DF2": {"apart": {"Si2H6*": "Si to 2 Ru (×2); H to 1 Ru (×2)", "F*": "F to 1 Si", "HF*": "no bond to the slab", "SiH3SiH2*": "Si to 2 Ru and 2 Si; Si to 2 Ru; H to 1 Ru"}, "along_the_path": {"before": {"eV_against_the_top_on_the_structures_mesh": -0.51, "parting_Si1–H3_Å": 1.71, "forming_H3–F9_Å": 2.75, "bonded": "Si to 2 Ru (×2); H to 1 Ru (×2); F to 1 Ru"}, "top": {"eV_against_the_top_on_the_structures_mesh": 0.0, "parting_Si1–H3_Å": 2.28, "forming_H3–F9_Å": 1.41, "bonded": "Si to 2 Ru (×2); H to 1 Ru (×2); F to 1 Ru"}, "after": {"eV_against_the_top_on_the_structures_mesh": -0.51, "parting_Si1–H3_Å": 2.78, "forming_H3–F9_Å": 0.96, "bonded": "Si to 2 Ru (×2); H to 1 Ru"}}, "at_the_top": {"bonds_to_the_slab_Å": {"Si1–Ru(s)": [2.41, 2.5], "H3–Ru(s)": [1.83], "Si5–Ru(s)": [2.42, 2.58], "H7–Ru(s)": [1.73], "F9–Ru(s)": [2.18]}, "own_bonds_Å": {"Si1–H2": 1.5, "Si1–H4": 1.5, "Si5–H6": 1.5, "Si5–H7": 1.72, "Si5–H8": 1.5}, "bader_charge_e": 0.03, "bader_charges_e": {"Si1": 1.63, "H2": -0.64, "H3": 0.18, "H4": -0.64, "Si5": 1.86, "H6": -0.64, "H7": -0.43, "H8": -0.64, "F9": -0.66}, "work_function_eV": {"clean": 5.14, "with_it": 5.42}, "d_band_centre_of_the_bonded_atoms_when_clean_eV": -1.33, "largest_move_of_a_slab_atom_Å": 0.22, "wavenumbers_cm-1": "905i 90 91 106 175 215 220 299 327 350 356 509 515 540 625 634 639 666 928 950 1026 1134 1558 2100 2108 2117 2126", "structure_Å": "Si1 0.00 0.00 1.98; H2 -0.99 0.68 2.88; H3 1.27 1.84 1.54; H4 0.97 -0.70 2.88; Si5 -1.71 -2.43 2.06; H6 -0.75 -3.16 2.94; H7 -2.69 -3.81 1.73; H8 -2.72 -1.77 2.94; F9 2.03 2.94 2.00; Ru(s) -0.92 -1.32 0.06; Ru(s) 0.75 1.08 -0.04; Ru(s) -2.62 -3.69 0.00; Ru(s) 2.42 3.40 -0.10"}}, "doubts": ["Some of these results are doubtful; see the notes after them."], "notes_on_the_results": {"doubts": ["SiH3SiH2* is 0.63 eV higher in rev-vdW-DF2 in the lowest pose found with no bond past the usual limit."]}, "run_times": ["a search for a fragment's poses with the learned potential PET-MAD (72 atoms): 243 s on 16 vCPUs (AMD EPYC).", "a search for a step's saddles with the learned potential PET-MAD (73 atoms): 1,160 s on 16 vCPUs (AMD EPYC).", "rev-vdW-DF2 search for a saddle and its ends in our DFT code, with the learned potential PET-MAD choosing the steps (73 atoms): 316 s on 16 vCPUs (Intel Xeon).", "rev-vdW-DF2 relaxation of a slab in our DFT code (64 atoms): 22 s on 16 vCPUs (AMD EPYC).", "rev-vdW-DF2 single point on a slab in our DFT code, with a search for lower electronic states, 3 runs (64 to 73 atoms): 13 to 156 s each on 16 vCPUs (AMD EPYC).", "r²SCAN+rVV10 single point on a slab in our DFT code, with a search for lower electronic states, 2 runs (64 to 73 atoms): 57 to 275 s each on 16 vCPUs (AMD EPYC, Intel Xeon).", "optB88-vdW single point on a slab in our DFT code, with a search for lower electronic states, 2 runs (64 to 73 atoms): 25 to 104 s each on 16 vCPUs (AMD EPYC, Intel Xeon).", "RPBE single point on a slab in our DFT code, with a search for lower electronic states, 2 runs (64 to 73 atoms): 15 to 22 s each on 16 vCPUs (AMD EPYC).", "searches for saddles and their ends with a learned potential, and not DFT (73 atoms): 6 s on one shared H100.", "rev-vdW-DF2 force constants of an adsorbate by finite differences in our DFT code, 2 runs (73 atoms): 189 to 243 s each on 16 vCPUs (AMD EPYC)."]}